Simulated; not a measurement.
{"formula": "NaSnClF2", "space_group": "P2_1/m", "property": "band gap", "method": {"name": "HSE06, without phonons or spin–orbit coupling, but for the values that name the coupling", "program": "dft"}, "notes": ["HSE06's band edges were sought on its k-mesh, at points where the ground state's bands lie at or near their edges, and where its own levels pointed to a narrower gap. So a place that symmetry doesn't fix is usually taken from those bands, and is only rough.", "The change that spin–orbit coupling makes to the gap is from HSE06 made self-consistent with it.", "Coordinates of k are in the reciprocal axes of the conventional cell."], "values": {"band_gap_eV": 4.5, "gap_type": "indirect", "valence_top_at": "Γ", "conduction_bottom_at": "near k = (0.49, 0.38, −0.51)", "least_direct_gap_eV": 4.71, "least_direct_gap_at": "Γ", "band_gap_with_spin_orbit_eV": 4.47, "least_direct_gap_with_spin_orbit_eV": 4.67}, "structure": {"cell": {"a": 6.234, "b": 3.935, "c": 7.948, "beta": 100.9}, "sites": [["Na", "2e", 0.1871, 0.25, 0.4204], ["Sn", "2e", 0.2189, 0.25, 0.8853], ["Cl", "2e", 0.5911, 0.25, 0.3254], ["F", "2e", 0.974, 0.25, 0.1065], ["F", "2e", 0.9965, 0.25, 0.6559]], "relaxed_in": "r²SCAN", "starting_structure": "a calculated one from the Alexandria database"}, "ground_state": {"method": "r²SCAN", "program": "dft", "energy_above_hull_meV_per_atom": 14, "band_gap_eV": 3.9, "band_gap_with_spin_orbit_eV": 3.87, "magnetic_order": "none"}, "notes_on_the_results": {"on_the_method": {"known_error": "In our tests on ten ionic halides to which it gave 4 to 6 eV, HSE06 was 1.1 to 2.6 eV narrower than the measured band gap."}}, "run_times": {"this_property": ["HSE06 single point with band energies, 2 runs (10 atoms, 30 k-points): 10 s (bands at 10 k-points) and 11 s (bands at 1 k-point) on 16 vCPUs (Intel Xeon).", "HSE06+SOC single point with band energies (10 atoms, 30 k-points, bands at 1 k-point): 76 s on 16 vCPUs (Intel Xeon).", "Together these used 26 vCPU-minutes."]}}